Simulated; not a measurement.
{"formula": "CdF4", "space_group": "C2/m", "property": "spin–orbit splittings at the band edges", "method": {"name": "r²SCAN with spin–orbit coupling", "program": "dft", "known_error": "In our tests on 11 semiconductors with no atom heavier than tellurium, r²SCAN's split-off energies were typically 5% under the measured ones (in Carrier and Wei, arXiv:cond-mat/0403409), while its gaps are usually too narrow, and its spin splittings have had only one test against measurement (Sakano et al., arXiv:1205.3005)."}, "notes": ["The bands, and so the gap, were made self-consistent with spin–orbit coupling, with no atom moved.", "The crystal has an inversion, which with time reversal keeps every level twofold, so no band's spins are split.", "Coordinates of k are in the reciprocal axes of the conventional cell.", "The remaining notes are on the crystal's structure and ground state.", "The gap of a halide in r²SCAN+rVV10 is typically 25 to 35% too narrow, by our tests."], "values": {"r²SCAN_gap_without_the_coupling_eV": 3.36, "r²SCAN_gap_with_the_coupling_eV": 3.35, "valence_top_at": "zone-boundary point k = (1, 0, 0)", "conduction_bottom_at": "near k = (0.11, 0, −0.43)", "valence_spin_splitting_meV": 0, "valence_spin_splitting_coefficient_α_eV_Å": 0, "conduction_spin_splitting_meV": 0, "conduction_spin_splitting_coefficient_α_eV_Å": 0}, "structure": {"cell": {"a": 6.274, "b": 3.522, "c": 6.404, "beta": 111.97}, "sites": [["Cd", "2a", 0, 0, 0], ["F", "4i", 0.2733, 0, 0.8475], ["F", "4i", 0.4307, 0, 0.5658]], "relaxed_in": "r²SCAN+rVV10", "starting_structure": "a calculated one from the Alexandria database"}, "ground_state": {"method": "r²SCAN+rVV10", "program": "dft", "energy_above_hull_meV_per_atom": 79, "magnetic_order": "none"}, "notes_on_the_results": {"notes": ["Without the coupling, neither edge is a threefold level that lies clear of the other bands, so no split-off energy is given."]}, "run_times": {"this_property": ["r²SCAN single point, 2 runs (5 atoms): 5 s (147 k-points) and 14 s (576 k-points) on 4 vCPUs (Intel Xeon).", "r²SCAN single point with band energies, 2 runs (5 atoms, 147 k-points): 3 s (bands at 39 k-points) and 10 s (bands at 238 k-points) on 4 vCPUs (Intel Xeon).", "r²SCAN+SOC single point with band energies (5 atoms, 147 k-points, with a search for the band edges over many further k-points): 6 s on 16 vCPUs (Intel Xeon).", "Together these used 3.7 vCPU-minutes."]}}